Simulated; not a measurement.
{"formula": "C22H12N4", "space_group": "P-1", "property": "point defect", "of": {"defect": "P on N's site", "site": ["N", "2i", 0.3911, 0.5035, 0.8181]}, "method": {"name": "r²SCAN+rVV10 supercell at one k-point, searched from several starting structures in PBEsol, corrected for its size, and set against HSE06's band edges", "program": "VASP 6.6.1, with our DFT code for the band edges and the permittivity, and pydefect 0.10.1 for the correction"}, "notes": ["Charges from +2 to −2 were calculated, in a supercell of 114 atoms whose images lie 10.7 Å apart. There, at one mean-value k-point, away from Γ, VASP relaxed 15 defect structures with PBEsol, and then, with r²SCAN+rVV10, the best at each charge that the defect held. A relaxation stops, often at its first step in the second functional, once it is predicted to gain under 4 meV more in the first or 8 meV in the second, and that gain is counted. One that runs out of steps may have up to 50 meV left. The size correction (after Kumagai and Oba) uses a static permittivity of 3.1 to 6.1 by axis. Of two sites it is on the one that is lowest at a charge of 0, by 0.06 eV in PBEsol. Its other charges were started only there, and on another site its levels may differ.", "An electron that might trap itself beside it wasn't sought. Only the nearest neighbours are listed, so longer bonds may be left out."], "caution": "Some of these results are doubtful; see the notes after them.", "values": {"stable_charges": null, "transition_levels": null, "formation_energy_with_fermi_level_at_valence_band_top_eV": null, "formation_energy_with_fermi_level_in_mid_gap_eV": null}, "structure": {"cell": {"a": 7.247, "b": 7.76, "c": 8.064, "alpha": 84.72, "beta": 79.99, "gamma": 61.5}, "sites": [["C", "2i", 0.0041, 0.446, 0.4311], ["C", "2i", 0.0379, 0.715, 0.5348], ["C", "2i", 0.0518, 0.5041, 0.2647], ["C", "2i", 0.085, 0.7674, 0.372], ["C", "2i", 0.0907, 0.6618, 0.2362], ["C", "2i", 0.3049, 0.9452, 0.9512], ["C", "2i", 0.386, 0.8386, 0.7994], ["C", "2i", 0.3908, 0.6535, 0.8077], ["C", "2i", 0.4392, 0.1051, 0.6504], ["C", "2i", 0.4461, 0.9171, 0.6507], ["C", "2i", 0.4893, 0.1855, 0.505], ["H", "2i", 0.0312, 0.7954, 0.6406], ["H", "2i", 0.0577, 0.4215, 0.1607], ["H", "2i", 0.1208, 0.8886, 0.3461], ["H", "2i", 0.1281, 0.7045, 0.1084], ["H", "2i", 0.3935, 0.1835, 0.7671], ["H", "2i", 0.4832, 0.3277, 0.5062], ["N", "2i", 0.2327, 0.0353, 0.0741], ["N", "2i", 0.3911, 0.5035, 0.8181]], "relaxed_in": "r²SCAN+rVV10", "starting_structure": "a measured one from the Crystallography Open Database"}, "ground_state": {"method": "r²SCAN+rVV10", "program": "our DFT code", "energy_above_hull_meV_per_atom": 319, "magnetic_order": "none"}, "notes_on_the_results": {"notes": ["The band edges are HSE06's, by our DFT code, 1.1 eV apart. Aligned by the mean electrostatic potential, HSE06's valence-band top lies 0.27 eV below r²SCAN+rVV10's, and its conduction-band bottom 0.24 eV above r²SCAN+rVV10's, whose gap is 0.57 eV with the supercell's settings. Unless it is said below, a deep level stays put while those edges move, so its depth changes by that edge's shift.", "The defect's levels aren't settled, since at a charge of +2 the whole cell rearranged. Started from the same rearrangement, the perfect supercell gains nothing that matters in PBEsol, so the rearrangement is the defect's own, and reaches too far for this cell.", "The study goes on without counting those runs of the defect, so none of the numbers below is settled. That leaves no calculated state at a charge of +2, though one there may be stable. It may lie far lower, so any formation energy below may be far too high, and any charge beyond those that were calculated is a guess. The states that are counted give no level in the gap.", "At a charge of 0, it has 1 C at 1.55 Å, where N had 1 C at 1.16 Å, and lies 0.3 Å off the site.", "Formation energy, not settled: 1.62 eV with the Fermi level in mid-gap (1.62 eV at the valence-band top and 1.62 eV at the conduction-band bottom), with chemical potentials, counted from the elements at 0 K, of −0.89 eV for P and −0.49 eV for N, in equilibrium with elemental C, solid NH₃ from the Materials Project, solid CH₄ from the Materials Project and solid P₃N₉H₁₂ from the Materials Project. By these energies the crystal can't form from H₂ and N₂ at 1000 K and 1 bar (−0.71 eV for H and −1.03 eV for N), so, of the growths that its competing phases allow, the one that needs the least of those gases is taken, whether or not it is the best. These energies put the crystal 319 meV per atom above its competing phases of other formulas, so it is taken as level with them, which narrows the chemical potentials' range or fixes them.", "At a charge of +2 at least one starting structure didn't settle, or rearranged the whole cell, and is left out.", "These further numbers aren't settled. A state at a charge of +2 isn't counted, since the whole cell rearranged. If it is counted, then by r²SCAN+rVV10's own states, at +2 and 0, the uncounted state at a charge of +2 misses being stable by 1.43 eV. A carrier in a wide orbital is counted from its band edge there, and moves with it from r²SCAN to HSE06. The energy of so spread a hole depends on the cell. At its one k-point, the perfect crystal's highest filled level lies 0.04 eV below the valence-band top.", "The remaining notes are on the crystal's structure and ground state.", "In our tests on crystals of molecules, so narrow a gap in r²SCAN+rVV10 was typically 25 to 40% narrower than HSE06's, which may itself be too narrow."], "on_the_method": {"known_error": "This sort of defect wasn't checked systematically, but donors' levels deeper than 0.1 eV were 0.4 eV from measured ones on average, and anion vacancies' 0.6 eV; formation energies were 0.5 eV off for Schottky and Frenkel pairs, nearly all in halides, and a like calculation of neutral oxygen vacancies was 0.8 eV off."}}, "run_times": {"this_property": ["Our DFT code, r²SCAN single point, 2 runs (38 atoms): 5 s (36 k-points) and 9 s (120 k-points) on 16 vCPUs (AMD EPYC).", "Our DFT code, r²SCAN single point with band energies, 3 runs (38 atoms): from 12 s (48 k-points, bands at 4 k-points) to 20 s (64 k-points, bands at 204 k-points) on 16 vCPUs, summing to 45 s.", "Our DFT code, HSE06 single point with band energies (38 atoms, 48 k-points, bands at 2 k-points): 3.0 min on 32 vCPUs (Intel Xeon).", "Our DFT code, r²SCAN DFPT Γ-point phonons, permittivity and Born charges with their ground state (38 atoms, 120 k-points, further k-points of its own for the field's response): 5.1 min on 16 vCPUs (Intel Xeon).", "pydefect, finite-size charge corrections, 12 runs: 2 to 3 s each on 4 vCPUs (AMD EPYC), summing to 25 s.", "Its runs, timed or not, include those on the perfect crystal, and any on an element, but not those behind its hull of competing phases."]}}